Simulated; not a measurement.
{"formula": "Zr10MoBi5", "space_group": "I422", "property": "orbital make-up of the electronic states", "method": {"name": "r²SCAN, with Löwdin's projections of the states", "program": "our DFT code", "known_error": "In our tests on 61 crystals, our DFT code and VASP agreed within 0.05 eV on a centre and 1 point on a share nine times in ten, but another choice of orbitals often changes a share by 10 to 60% of itself, and typically moves a centre by 0.1 eV, or by 0.3 for an early metal's d and 0.7 for a metal's p."}, "notes": ["Our DFT code projects the states on free atoms' orbitals, made orthogonal by Löwdin's method, and our own script averages over energy, so counts and shares are approximate.", "A shell's centre is the mean energy of the middle 80% of its filled states, over all its element's atoms, and its marks are the means around their 10% and 90% points. Its count includes its share of the bonds, so a formally empty shell has one too.", "Energies are from the Fermi level, and states are counted down to −17 eV. A shell may have gaps between its marks, so its centre is a mean and needn't be a level. Weight in a distant band can pull a mark far out, and the centre too.", "Densities of states are of both spins, and are converged to about 5%, except beside narrow peaks and in dips. Those at the Fermi level are averaged over about 0.1 eV, so beside a steep edge they take in its tail.", "The rest of the states lies in shells that aren't named, such as most elements' outer s, or in no orbital, as between the atoms. Most metals' empty p shells aren't projected on, so their neighbours' counts and shares take in part of that weight.", "These states are calculated without spin–orbit coupling, which would split Bi 6p."], "structure": {"cell": {"a": 11.382, "c": 5.703}, "sites": [["Zr", "4c", 0, 0.5, 0], ["Zr", "16k", 0.0758, 0.2155, 0.7616], ["Mo", "2a", 0, 0, 0], ["Bi", "2b", 0, 0, 0.5], ["Bi", "8j", 0.3361, 0.8361, 0.25]], "relaxed_in": "r²SCAN", "starting_structure": "a calculated one, made by putting other elements into a structure from the Materials Project or the Crystallography Open Database and relaxing it with the learned potential PET-OMat"}, "values": {"filled_shells": {"Zr 4d": {"electrons_per_atom": 3.2, "centre_eV": -1.63, "lower_mark_eV": -4.7, "upper_mark_eV": -0.3}, "Mo 4d": {"electrons_per_atom": 5.3, "centre_eV": -1.9, "lower_mark_eV": -3.7, "upper_mark_eV": -0.6}, "Bi 6s": {"electrons_per_atom": 1.6, "centre_eV": -11.79, "lower_mark_eV": -12.3, "upper_mark_eV": -10.4}, "Bi 6p": {"electrons_per_atom": 3.6, "centre_eV": -3.6, "lower_mark_eV": -5.1, "upper_mark_eV": -2.0}}, "states_at_the_fermi_level_per_eV_per_atom": 0.81, "mean_states_per_eV_per_atom_in_ranges_from_the_fermi_level": {"−1.5 to 0 eV": 0.91, "−0.3 to 0 eV": 0.95, "0 to 0.3 eV": 0.58, "0 to 1.5 eV": 0.73}, "shares_at_the_fermi_level_percent": {"Zr 4d": 79, "Mo 4d": 8, "Bi 6p": 4, "the rest": 9}, "states_at_the_fermi_level_per_eV_per_atom_of_its_element": {"Zr 4d": 1.03, "Mo 4d": 0.98, "Bi 6s": 0.013, "Bi 6p": 0.11}}, "ground_state": {"method": "r²SCAN", "program": "our DFT code", "energy_above_hull_meV_per_atom": 18, "magnetic_order": "none"}, "notes_on_the_results": {"notes": ["Within 1.5 eV of the Fermi level the density of states, per eV and atom and averaged over about 0.1 eV, is highest (1.40) at −0.50 eV. It stays above half of that from −1.13 to +0.08 eV. Within 1.5 eV of the Fermi level it is lowest (0.45) at −1.35 eV."]}, "run_times": {"this_property": ["Our DFT code, r²SCAN single point with density of states (16 atoms, 7×7×7 k-mesh, 13×13×13 k-mesh for the density of states): 2.1 min on 16 vCPUs (AMD EPYC)."]}}